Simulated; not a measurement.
{"formula": "C10H4N2S4", "space_group": "P2_1/c", "property": "refractive index and optical absorption", "method": {"name": "r²SCAN+rVV10 by independent particles, moved to HSE06's gap, without excitons, local fields, phonons or spin–orbit coupling", "program": "dft", "known_error": "In our tests on three crystals of molecules or rare-gas atoms the refractive index was 6 to 9% too high, partly because their relaxed cells are denser than the measured ones."}, "notes": ["Local fields, which are strong in a molecule or a molecular ion, would lower the index most along its bonds, and can halve the birefringence.", "The onsets rest on HSE06's gap, which is too narrow in such crystals, and leave out excitons, which lower a real edge and so take back much of that error, or reverse it. In our two tests, that gap lay 0.3 and 0.4 eV above the measured edge of absorption.", "The remaining notes are on the crystal's structure and ground state.", "In a crystal of molecules, the gap in r²SCAN+rVV10 was typically 35 to 45% narrower than by G₀W₀ in our tests."], "structure": {"cell": {"a": 3.842, "b": 16.675, "c": 9.162, "beta": 113.4}, "sites": [["C", "4e", 0.0949, 0.0255, 0.0674], ["C", "4e", 0.1562, 0.013, 0.2247], ["C", "4e", 0.3331, 0.0782, 0.3242], ["C", "4e", 0.3909, 0.2006, 0.7214], ["C", "4e", 0.4077, 0.1402, 0.2421], ["H", "4e", 0.066, 0.5408, 0.7663], ["H", "4e", 0.3992, 0.0809, 0.4504], ["N", "4e", 0.2157, 0.1463, 0.65], ["S", "4e", 0.2685, 0.1182, 0.0429], ["S", "4e", 0.3287, 0.7255, 0.1685]], "relaxed_in": "r²SCAN+rVV10", "starting_structure": "a measured one from the Crystallography Open Database"}, "values": {"refractive_index_at_long_wavelengths": 2.05, "electronic_permittivity": 4.19, "refractive_index_at_589_nm": 2.2, "refractive_index_at_589_nm_by_polarisation": {"at 10° from a": 1.8, "at 33° from c": 2.29, "along b": 2.47}, "birefringence_at_long_wavelengths": 0.512, "birefringence_at_589_nm": 0.67, "abbe_number": 6.3, "onset_of_direct_absorption_at_1_per_μm_eV": 3.06, "onset_above_band_gap_eV": 0.0, "onset_of_direct_absorption_at_10_per_μm_eV": 3.06, "direct_absorption_at_589_nm_per_μm": 0, "efficiency_of_an_ideal_solar_cell_0.5_μm_thick_by_direct_absorption_percent": 3.3}, "ground_state": {"method": "r²SCAN+rVV10", "program": "dft", "energy_above_hull_meV_per_atom": 367, "magnetic_order": "none"}, "notes_on_the_results": {"notes": ["Every transition is moved up by 0.62 eV, which makes the least direct gap 3.06 eV, as in HSE06. That is also its band gap, to within 0.02 eV.", "The transition across r²SCAN+rVV10's least direct gap, at Γ, is allowed: its Kane energy 2|p|²/m is 1.58 eV, as a mean over polarisations. That is summed over the 2 transitions within about 0.03 eV of the lowest. Another strong transition lies only 0.13 eV higher, and isn't counted.", "Some polarisation reaches 1 per μm at 3.06 eV, and at 3.16 eV all of them do, a spread of 0.10 eV. The first polarisation lies along b and the last at 32° from c, 90° apart.", "Up to 10 eV, the mean ε₂, smoothed by 0.1 eV, has 5 peaks, of which the lowest in energy and the most prominent are 7.4 at 3.3 eV, 2.6 at 4.9 eV, 3.7 at 5.8 eV and 6.0 at 7.4 eV.", "Sunlight (AM1.5G) offers 1.6 mA/cm² above the band gap of 3.05 eV, of which a film 500 nm thick on a mirror, with no reflection at its front, absorbs 1.3. With only the radiative loss of a perfect absorber with that gap, a film's efficiency would be 3.3%.", "The remaining notes are on the crystal's structure and ground state.", "Its volume ends 5% smaller than in the measured structure from which it began. The calculation leaves out thermal and zero-point expansion."]}, "run_times": {"this_property": ["HSE06 single point with band energies (40 atoms, 24 k-points, bands at 6 k-points): 25 s on 32 vCPUs (AMD EPYC).", "r²SCAN+rVV10 single point with independent-particle optics (40 atoms, 32 k-points, 195 bands, k·p interpolation between the k-points): 36 s on 16 vCPUs (AMD EPYC).", "r²SCAN+rVV10 single point with independent-particle optics (40 atoms, 32 k-points, 1 k-point for the optics, 56 empty bands): 24 s on 16 vCPUs (AMD EPYC).", "Together these used 29 vCPU-minutes."]}}